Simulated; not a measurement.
{"formula": "EuTe", "space_group": "Fm-3m", "property": "relaxed structure and ground state", "method": {"name": "optB88-vdW", "program": "VASP 6.6.1", "in_general": "The crystal is relaxed with density functional theory in VASP, a plane-wave PAW code, using optB88-vdW, a nonlocal van der Waals functional, with spin. DFT starts from a learned potential's guess (PET-MAD or PET-OMat) where that lies near the starting structure, and from the starting structure too where the guess goes far. A few collinear magnetic orders are tried wherever a moment survives, and the relaxation keeps the starting symmetry unless such an order lowers it. All this is at 0 K, for perfectly ordered crystals, without zero-point energy, spin–orbit coupling or a Hubbard U. VASP gives the energies, forces and stresses, and our own optimiser moves the atoms and the cell, with the stress corrected for the finite cutoff.", "caveats": ["The ground state's runs didn't search the filling of the open d or f shell, so a state of lower energy, perhaps with a gap, may have been missed."]}, "caution": "Some of these results are doubtful; see the notes after them.", "values": {"volume_Å3_per_atom": 34.43, "density_g_per_cm3": 6.74, "formation_energy_eV_per_atom": -1.759, "band_gap_eV": 0.0, "magnetic_order": "ferromagnetic", "net_spin_moment_μB_per_formula_unit": 7.0, "largest_atomic_spin_moment_μB": 6.84}, "structure": {"cell": {"a": 6.507}, "sites": [["Eu", "4a", 0, 0, 0], ["Te", "4b", 0.5, 0.5, 0.5]], "relaxed_in": "optB88-vdW", "starting_structure": "a measured one from the Crystallography Open Database", "before_relaxation": {"space_group": "Fm-3m", "cell": {"a": 6.572}, "sites": [["Eu", "4a", 0, 0, 0], ["Te", "4b", 0.5, 0.5, 0.5]]}}, "measured": ["Measured at an unlisted temperature: a = 6.572 Å (Klemm and Senff, Zeitschrift für anorganische und allgemeine Chemie, 1939; COD 1010578). Cells that old were often given in kX units, and so may be 0.2% too short. The relaxed volume is 2.9% smaller."], "notes_on_the_results": {"notes": ["Relaxed EuTe: space group Fm-3m, 2 atoms in the primitive cell, 34.43 Å³ per atom, 6.74 g/cm³", "Neighbours: Eu has 6 Te at 3.25 Å [EuTe₆ octahedron]. Te has 6 Eu at 3.25 Å.", "Formation energy: −1.759 eV per atom, from bcc Eu (space group Im-3m, antiferromagnetic in optB88-vdW) and trigonal Te (space group P3_121).", "Magnetism: ferromagnetic, with a net moment of 7.00 μB per formula unit (μ₀M = 1.184 T). The pairs that Te bridges at over 140° are Eu–Te–Eu at 6.51 Å (180°). The moments within atomic spheres, whose radii are about 0.4 of each atom's shortest bond and so grow with it, are Eu 6.84, Te −0.06 μB.", "This is the lowest state found from five collinear starts. On the structure relaxed from parallel spins, rougher runs with fewer k-points give the states these energies in meV per Eu, by the share of Eu–Eu pairs that are opposed: parallel, 0; 1/4 at 4.60 Å and half at 6.51 Å, +9.9; half at 4.60 Å and all at 6.51 Å, +17.3; 2/3 at 4.60 Å and none at 6.51 Å, +17.4. With each relaxed and with the full k-points, the best other state of short period lies 16.8 meV per Eu higher. An order that turns over less often, as with two layers up and two down, or unevenly, as with one spin in four, lies closer to parallel spins, at +9.7 meV per Eu with the full k-points, but isn't counted as the best other state. The list leaves out further states, from +21 up.", "Band gap (optB88-vdW): none, as the valence and conduction bands overlap, by at least 0.22 eV. The density of states at the Fermi level, averaged over about 0.1 eV, is 0.35 per eV per atom. Its spin polarisation is 87%, in favour of the majority spin. It isn't a half-metal: the minority spin has a gap of 1.58 eV, but the Fermi level lies 0.06 eV above it. But optB88-vdW puts europium's filled 4f states too high, which often closes a gap, and makes what is said of the two spins unreliable. The electrons here nearly fill whole bands, so the real crystal may well be a semiconductor."], "on_the_method": {"caveats": ["The density of states at the Fermi level, averaged over about 0.1 eV, is 0.35 per eV per atom. Its spin polarisation is 87%, in favour of the majority spin. It isn't a half-metal: the minority spin has a gap of 1.58 eV, but the Fermi level lies 0.06 eV above it. But optB88-vdW puts europium's filled 4f states too high, which often closes a gap, and makes what is said of the two spins unreliable."]}}, "run_times": {"this_calculation": ["VASP, optB88-vdW single point, 7 runs (spin-polarised): from 26 s (2 atoms, 8×8×8 k-mesh, light settings) to 8.2 min (8 atoms, 432 k-points) on 16 vCPUs, summing to 15 min.", "The learned potential PET-OMat, finite-difference Hessian to precondition DFT's relaxation, 3 runs: from 6 s (2 atoms) to 9 s (4 atoms) on 4 vCPUs (AMD EPYC), summing to 23 s.", "VASP, optB88-vdW relaxation, 3 runs (spin-polarised, 3 steps): from 1.9 min (2 atoms, 9×9×9 k-mesh) to 9.8 min (4 atoms, 864 k-points) on 16 vCPUs, summing to 15 min.", "VASP, optB88-vdW single point with band energies (2 atoms, 12×12×12 k-mesh, bands at 77 k-points, spin-polarised): 94 s on 16 vCPUs (Intel Xeon).", "Together these used 8.3 vCPU-hours."]}}